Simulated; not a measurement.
{"formula": "InAlSe2", "space_group": "C2/c", "property": "orbital make-up of the electronic states", "method": {"name": "r²SCAN+rVV10, with Löwdin's projections of the states", "program": "our DFT code", "known_error": "In our tests on 61 crystals, our DFT code and VASP agreed within 0.05 eV on a centre and 1 point on a share nine times in ten, but another choice of orbitals often changes a share by 10 to 60% of itself, and typically moves a centre by 0.1 eV, or by 0.3 for an early metal's d and 0.7 for a metal's p."}, "notes": ["Our DFT code projects the states on free atoms' orbitals, made orthogonal by Löwdin's method, and our own script averages over energy, so counts and shares are approximate.", "A shell's centre is the mean energy of the middle 80% of its filled states, over all its element's atoms, and its marks are the means around their 10% and 90% points. Its count includes its share of the bonds, so a formally empty shell has one too.", "Energies are from the valence-band top, and states are counted down to −17 eV. A shell may have gaps between its marks, so its centre is a mean and needn't be a level. Weight in a distant band can pull a mark far out, and the centre too.", "The shares of the highest filled and the lowest empty state are means over any states that are degenerate with them. Those within 0.3 eV can differ, since a flatter band nearby can outweigh that state.", "The rest of the states lies in shells that aren't named, such as most elements' outer s, or in no orbital, as between the atoms.", "These states are calculated without spin–orbit coupling, which would split In 5p and Se 4p."], "caution": "The crystal's structure or ground state is in some doubt; see the notes after the results.", "structure": {"cell": {"a": 10.271, "b": 8.304, "c": 6.141, "beta": 126.98}, "sites": [["In", "4e", 0, 0.0572, 0.25], ["Al", "4e", 0, 0.5076, 0.25], ["Se", "8f", 0.1588, 0.3426, 0.6525]], "relaxed_in": "r²SCAN+rVV10", "starting_structure": "a calculated one from the Alexandria database"}, "values": {"filled_shells": {"In 5s": {"electrons_per_atom": 1.7, "centre_eV": -3.43, "lower_mark_eV": -6.2, "upper_mark_eV": -0.7}, "In 5p": {"electrons_per_atom": 1.1, "centre_eV": null, "lower_mark_eV": null, "upper_mark_eV": -1.4}, "Al 3p": {"electrons_per_atom": 1.7, "centre_eV": null, "lower_mark_eV": null, "upper_mark_eV": -2.2}, "Se 4p": {"electrons_per_atom": 4.6, "centre_eV": -3.02, "lower_mark_eV": -5.7, "upper_mark_eV": -1.3}}, "shares_within_0.3_eV_of_the_valence_band_top_percent": {"Se 4p": 58, "In 5s": 33, "In 5p": 6, "Al 3p": 1, "the rest": 2}, "shares_within_0.3_eV_of_the_conduction_band_bottom_percent": {"In 5p": 75, "Al 3p": 5, "Se 4p": 4, "In 5s": 3, "the rest": 13}, "shares_of_the_highest_filled_state_percent": {"Se 4p": 60, "In 5s": 34, "In 5p": 4, "the rest": 1}, "shares_of_the_lowest_empty_state_percent": {"In 5p": 80, "Al 3p": 6, "Se 4p": 1, "the rest": 13}}, "ground_state": {"method": "r²SCAN+rVV10", "program": "our DFT code", "energy_above_hull_meV_per_atom": 43, "magnetic_order": "none"}, "notes_on_the_results": {"notes": ["Part of In 5p lies far down, among the s bands, which pull its lower mark down to −11.8 eV, and can pull its centre too, which comes out at −4.07 eV, so neither is given as a value.", "Part of Al 3p lies far down, among the s bands, which pull its lower mark down to −13.4 eV, and can pull its centre too, which comes out at −6.53 eV, so neither is given as a value.", "The remaining notes are on the crystal's structure and ground state.", "The crystal lies 43 meV per atom above another structure of this formula, one from OQMD in space group I4/mcm.", "In r²SCAN+rVV10, a gap as narrow as this crystal's is often half the real one, or less."]}, "run_times": {"this_property": ["Our DFT code, r²SCAN+rVV10 single point with density of states (8 atoms, 150 k-points, 1,100-point k-mesh for the density of states): 23 s on 16 vCPUs (AMD EPYC)."]}}